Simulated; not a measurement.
{"formula": "Sc2CoCu", "space_group": "P4/mmm", "property": "magnetic moments under pressure", "method": {"name": "r²SCAN, from cells of slightly less and more volume with the shape and atoms relaxed, at 0 K", "program": "dft", "known_error": "In our tests of r²SCAN on three strongly magnetic metals, the net moment's fall with pressure was within 12% of the measured one in two of them, but three times too small in YFe₂, and in 29 crystals whose d ln m/d ln V was 1 or more, another meta-GGA found no magnetic order in half, and typically differed by a factor of two in the rest."}, "notes": ["The remaining notes are on the crystal's structure and ground state.", "r²SCAN can give a metal moments that are too large, or that the real one lacks, and can choose the wrong order."], "caution": "The crystal's structure or ground state is in some doubt; see the notes after the results.", "structure": {"cell": {"a": 3.178, "c": 6.455}, "sites": [["Sc", "2g", 0, 0, 0.2381], ["Co", "1c", 0.5, 0.5, 0], ["Cu", "1d", 0.5, 0.5, 0.5]], "relaxed_in": "r²SCAN", "starting_structure": "a calculated one from the Alexandria database"}, "values": {"log_moment_slope_with_log_volume": 1.4, "hydrostatic_bulk_modulus_GPa": 97.3}, "ground_state": {"method": "r²SCAN", "program": "dft", "energy_above_hull_meV_per_atom": 0, "magnetic_order": "antiferromagnetic"}, "notes_on_the_results": {"notes": ["With 2% less and more volume (steps of 0.02 in ln V), and the shape and atoms relaxed, in the same magnetic order, the pressure changes by +2.03 and −1.86 GPa, which is a bulk modulus of 97.3 GPa. Each 1% of volume changes a by 0.34% and c by 0.31%.", "The integral of the spin density's size, which is 0.55 μB per atom, changes by −2.82% when squeezed and by +2.76% when stretched, so d ln m/d ln V is 1.40.", "The remaining notes are on the crystal's structure and ground state.", "Learned potentials relaxed some other structures of this formula and put them higher, and DFT didn't calculate them, so one may still be lower."]}, "run_times": {"this_property": ["r²SCAN relaxation in a fixed cell, 5 runs (8 atoms, 676 k-points, spin-polarised): from 15 s (1 step) to 22 s (2 steps) on 16 vCPUs (AMD EPYC), summing to 95 s."]}}